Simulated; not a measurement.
{"formula": "Sr2CaWO6", "space_group": "P2_1/c", "property": "point defect", "of": {"defect": "Li on Sr's site"}, "method": {"name": "HSE06 supercell at one k-point, with the atoms held where r²SCAN left them after a search in PBEsol, and corrected for its size", "program": "VASP 6.6.1, with our DFT code for the band gap and the permittivities, and pydefect 0.10.1 for the correction", "known_error": "Only two deep acceptors' levels were checked, which were 0.06 and 0.13 eV deeper than measured; it binds localised holes less deeply than our study in r²SCAN, by up to 2 eV in the widest gaps."}, "notes": ["Charges from +1 to −1 were calculated, in a supercell of 80 atoms whose images lie 11.5 Å apart. There, at one mean-value k-point, away from Γ, VASP relaxed nine defect structures with PBEsol, and then, with r²SCAN, the best at each charge that the defect held. A relaxation stops, often at its first step in the second functional, once it is predicted to gain under 4 meV more in the first or 8 meV in the second, and that gain is counted. One that runs out of steps may have up to 50 meV left. The size correction (after Kumagai and Oba) uses a static permittivity of 19 to 21 by axis.", "This Li has no valence electron left to give once the defect's charge is −1, so at +1 the further holes are on the host's atoms. Only the nearest neighbours are listed, so longer bonds may be left out.", "In such a compound of W, HSE06's gap may be too wide as well as too narrow, and the levels' depths err with it.", "The remaining notes are on the crystal's structure and ground state.", "In a wide-gap oxide of Ti, V, Nb, Ta, Mo or W, the gap in r²SCAN is typically 0 to 15% below the measured edge of absorption, by our tests."], "caution": "Some of these results are doubtful; see the notes after them.", "values": {"host_band_gap_eV": 4.63, "stable_charges": [1, -1], "further_charges_may_be_stable": true, "transition_levels": [{"charges": "+1/-1", "above_valence_band_eV": 1.1, "below_conduction_band_eV": 3.53}]}, "structure": {"cell": {"a": 5.759, "b": 5.876, "c": 10.026, "beta": 125.22}, "sites": [["Sr", "4e", 0.2391, 0.0426, 0.7485], ["Ca", "2a", 0, 0, 0], ["W", "2d", 0.5, 0, 0.5], ["O", "4e", 0.1918, 0.1874, 0.4602], ["O", "4e", 0.2691, 0.7325, 0.4524], ["O", "4e", 0.3557, 0.0271, 0.2733]], "relaxed_in": "r²SCAN", "starting_structure": "a measured one from the Crystallography Open Database"}, "ground_state": {"method": "r²SCAN", "program": "our DFT code", "energy_above_hull_meV_per_atom": 0, "magnetic_order": "none"}, "notes_on_the_results": {"notes": ["VASP then ran HSE06 on three of the defect's structures and on the perfect cell, with the atoms held. Those are the states that were stable in r²SCAN or might become so, and the hybrid hasn't tested any other charge. The valence-band top is the perfect cell's highest level, moved by r²SCAN's step from its k-point to the true top, and the gap of 4.6 eV is HSE06's by our DFT code. These values leave out spin–orbit coupling, which narrows the ground state's gap by 0.04 eV.", "As the Fermi level rises through the gap, the defect's charge goes from +1 to −1. (+1/−1) lies 1.10 eV above the valence-band top and 3.53 eV below the conduction-band bottom. It takes more than one electron at once, but there the charge 0 lies 0.09 eV higher, so near that a negative U isn't shown.", "Counting from the valence-band top, the study from r²SCAN's energies, in the same gap, has (+1/0) unsettled at 0.56 eV; (0/−1) at 1.33 eV. That study's energy at a charge of 0 isn't plain r²SCAN's, whose self-interaction tends to spread a carrier. The trapped hole's energy is taken from its orbital, as calculated in the same structure without that carrier.", "At a charge of −1, it has 4 O at 2.05 to 2.26 Å, where Sr had 8 O at 2.50 to 2.91 Å (of which 5 O are now 3.42 to 3.76 Å away), and lies 1.1 Å off the site. At a charge of +1, it has 4 O at 1.96 to 2.94 Å, where Sr had 8 O at 2.50 to 2.91 Å (of which 4 O are now 3.24 to 3.61 Å away), and lies 0.8 Å off the site, and one O atom has moved 1.2 Å towards the defect's site, and two O have formed a bond of 1.50 Å.", "With self-interaction taken out, the study in r²SCAN traps a hole 1.33 eV from the valence-band top, at a charge of 0. Methods can differ by half an eV or more on such a carrier, even on one structure."]}, "run_times": {"this_property": ["Our DFT code, r²SCAN single point (20 atoms, 36 k-points): 10 s on 4 vCPUs (Intel Xeon).", "Our DFT code, HSE06 single point with band energies (20 atoms, 24 k-points, bands at 5 k-points): 2.0 min on 16 vCPUs (AMD EPYC).", "Our DFT code, r²SCAN single point with band energies (20 atoms, 64 k-points, bands at 4 k-points): 17 s on 4 vCPUs (AMD EPYC).", "Our DFT code, r²SCAN DFPT Γ-point phonons, permittivity and Born charges with their ground state (20 atoms, 36 k-points, further k-points of its own for the field's response): 57 s on 16 vCPUs (AMD EPYC).", "pydefect, finite-size charge corrections, 20 runs: 2 to 3 s each on 4 vCPUs (AMD EPYC), summing to 47 s.", "Its runs, timed or not, include those on the perfect crystal, and the semilocal search for the defect's structures."]}}